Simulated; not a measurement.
{"material": "amorphous Hf₅₄Si₃₀Lu₁₆ oxide", "family": "amorphous high-κ oxides", "design": {"base": "Hf", "second": "Si", "second_percent": 30, "third": "Lu", "third_percent": 16, "fourth": null, "fourth_percent": 0, "nitrogen": 0}, "nominal_atomic_percent": {"Hf": 18.49, "Lu": 5.48, "O": 65.75, "Si": 10.27}, "method": "One cell of this glass, which learned potentials quenched from the melt and DFT then relaxed. One cell's values scatter about the glass's. Springs kept the hot anions from pairing. So fast a quench leaves more disorder than a real glass has, and the composition may really crystallise or unmix. VASP then calculated the cells in r²SCAN+rVV10 at one k-point, without spin. A cell counts as relaxed if no force is over 0.15 eV/Å. A learned potential proposes how the ions follow a strain or a field, and directions in which it slides are pinned. That can leave one cell's modulus a fifth too high. The moduli are Voigt's averages, an upper bound. Neighbours are counted within 1.32 times the cation's usual distance to its three nearest anions, and their means are over the cations. The mean bond length averages each kind of bond's median. The formation energy is from the elements' crystals and molecules, whose runs had their own cutoff and k-meshes, with no correction. The electrons' responses are plain r²SCAN's. The spectrum is of independent electrons on a finer mesh, with the empty bands raised by HSE06's shift. Tauc's line is fitted where α is 30,000 to 200,000 per cm, and no gap is given where it ends well below the cells' lowest transitions. The index is at 633 nm, from ε∞ in a finite field, with that spectrum's dispersion.", "check_against_measurements": {"summary": "Against measurements on dense films and bulk glasses of oxides and oxynitrides, this method's mean error, and its root-mean-square error in a change, were: density 1% low and 5% (45 cases); Young's modulus 18% low and 21% (29 cases); index 1% high and 3% (34 cases); dielectric constant κ 3% low and 37% (76 cases); Tauc gap 13% low and 23% (31 cases, and 1 with no value). Over amorphous materials of all sorts, they were 1% high and 2% for 50 bond lengths, and 1% high and 13% for 53 coordination numbers. No formation energy or thermal conductivity was compared.", "properties": {"density": {"bar": "met", "least_change_taken_as_resolved": "12%"}, "Young's modulus": {"bar": "missed, with an error in a change of 21% (23% among films), against a bar of 11% and 64% for predicting no change", "least_change_taken_as_resolved": "26%"}, "refractive index": {"bar": "missed, with an error in a change of 4.1% among films, against a bar of 3.5% and 19% for predicting no change", "least_change_taken_as_resolved": "7%"}, "dielectric constant κ": {"bar": "missed, with an error in a change of 37% (45% among films), against a bar of 15% and 90% for predicting no change", "least_change_taken_as_resolved": "57%"}, "Tauc gap": {"bar": "missed, with an error in a change of 23%, against a bar of 9% and 39% for predicting no change", "least_change_taken_as_resolved": "26%"}, "mean bond length": {"bar": "missed, with an error in a change of 2.7% among films, against a bar of 2% and 22% for predicting no change", "least_change_taken_as_resolved": "4%"}, "mean coordination number": {"bar": "missed, with an error in a change of 13% (15% among films), against a bar of 10% and 69% for predicting no change", "least_change_taken_as_resolved": "17%"}}}, "atoms_in_the_cell": {"Hf": 18, "Lu": 6, "O": 65, "Si": 10}, "density_g_per_cm3": 7.184, "youngs_modulus_gpa": 106.43, "mean_coordination": 5.529, "mean_bond_length_angstrom": 2.028, "formation_energy_ev_per_atom": -3.494, "static_dielectric_constant": 11.849, "refractive_index": 1.888, "tauc_gap_ev": 5.794, "bulk_modulus_gpa": 82.036, "shear_modulus_gpa": 41.452, "electronic_dielectric_constant": 3.479, "hse06_gap_between_levels_at_gamma_ev": 5.592, "failures": [], "structure_from_the_learned_potential": {"cubic_cell_side_angstrom": 10.947, "positions_angstrom": {"Hf": [[2.076, 9.982, 8.084], [0.351, 8.043, 3.426], [6.869, 0.903, 5.644], [8.309, 3.442, 8.366], [0.9, 3.564, 7.769], [10.688, 4.747, 4.188], [4.105, 10.811, 0.305], [5.328, 5.581, 7.773], [1.741, 6.541, 9.402], [4.407, 5.503, 4.38], [7.246, 1.118, 0.686], [3.293, 9.227, 5.21], [5.585, 1.436, 8.678], [5.867, 9.53, 2.912], [2.028, 6.393, 6.239], [3.726, 2.601, 5.491], [2.124, 0.142, 2.836], [5.254, 4.472, 1.683]], "Lu": [[0.464, 1.611, 5.129], [7.188, 4.457, 5.378], [9.193, 10.528, 3.179], [8.003, 6.288, 2.49], [9.131, 8.966, 0.16], [5.49, 8.491, 9.798]], "O": [[5.691, 0.428, 1.893], [3.098, 6.736, 10.884], [0.792, 5.589, 7.702], [0.562, 6.499, 4.772], [4.273, 3.418, 3.237], [4.881, 3.646, 8.651], [5.046, 4.209, 5.922], [7.205, 10.691, 4.012], [1.375, 8.369, 9.092], [2.038, 10.551, 0.774], [10.038, 9.108, 4.86], [9.453, 9.793, 7.53], [1.625, 9.462, 4.031], [8.827, 5.209, 4.3], [2.195, 3.844, 9.338], [3.997, 6.024, 2.346], [3.563, 1.363, 1.867], [9.28, 0.529, 5.42], [7.89, 10.28, 1.278], [6.122, 6.277, 9.639], [6.985, 5.059, 0.903], [0.613, 10.794, 6.492], [1.834, 7.6, 2.162], [5.938, 6.446, 5.733], [2.165, 2.405, 6.757], [10.842, 3.047, 3.099], [6.264, 5.127, 3.45], [5.006, 9.107, 0.902], [2.698, 4.638, 5.156], [10.34, 6.021, 2.347], [6.959, 10.886, 7.506], [0.181, 0.493, 3.232], [3.9, 10.013, 3.347], [10.909, 3.64, 5.818], [8.463, 4.871, 9.699], [7.259, 2.201, 9.567], [5.409, 9.035, 5.164], [8.192, 7.059, 0.306], [7.54, 8.477, 6.606], [0.628, 1.724, 0.749], [1.666, 5.097, 1.519], [6.13, 2.63, 1.731], [5.138, 1.59, 6.732], [1.432, 0.53, 9.306], [3.783, 9.841, 9.447], [7.607, 9.017, 9.305], [10.42, 10.494, 10.747], [4.1, 4.076, 0.175], [5.972, 0.145, 10.241], [3.948, 1.729, 9.889], [3.477, 7.16, 4.93], [10.278, 3.95, 0.767], [8.992, 1.758, 1.592], [0.184, 6.244, 10.643], [5.347, 1.551, 4.283], [1.957, 8.345, 6.581], [3.328, 6.033, 7.88], [9.908, 8.722, 2.194], [10.154, 2.846, 8.383], [3.413, 10.479, 6.694], [5.294, 7.818, 7.673], [7.263, 4.93, 7.43], [2.464, 1.471, 4.326], [6.923, 7.92, 2.975], [7.715, 2.589, 6.314]], "Si": [[0.12, 5.342, 1.021], [10.431, 2.537, 1.578], [4.941, 1.849, 2.685], [10.107, 10.189, 6.084], [6.045, 8.004, 6.232], [7.889, 9.532, 7.808], [7.474, 5.833, 10.489], [2.661, 6.425, 1.468], [0.836, 0.351, 10.791], [3.673, 3.364, 9.767]]}}, "structure_relaxed_by_dft": {"cubic_cell_side_angstrom": 10.888, "positions_angstrom": {"Hf": [[1.89, 9.882, 8.049], [0.357, 8.023, 3.395], [6.821, 0.902, 5.604], [8.178, 3.262, 8.37], [0.861, 3.546, 7.756], [10.666, 4.781, 4.193], [4.096, 10.811, 0.365], [5.323, 5.577, 7.768], [1.764, 6.448, 9.34], [4.44, 5.545, 4.342], [7.224, 1.138, 0.594], [3.318, 9.233, 5.207], [4.865, 0.436, 8.279], [5.854, 9.507, 2.856], [2.045, 6.403, 6.208], [3.726, 2.659, 5.45], [2.123, 0.161, 2.83], [5.246, 4.44, 1.645]], "Lu": [[0.443, 1.664, 5.084], [7.186, 4.437, 5.381], [9.127, 10.519, 3.059], [7.992, 6.261, 2.492], [9.115, 8.901, 0.113], [5.517, 8.407, 9.859]], "O": [[5.62, 0.441, 1.815], [3.15, 6.676, 10.8], [0.8, 5.581, 7.644], [0.569, 6.534, 4.771], [4.25, 3.419, 3.232], [4.746, 3.892, 8.597], [5.032, 4.224, 5.856], [7.177, 10.674, 3.95], [1.301, 8.308, 9.084], [2.026, 10.536, 0.75], [10.003, 9.064, 4.815], [9.409, 9.794, 7.482], [1.654, 9.426, 4.028], [8.816, 5.261, 4.324], [2.164, 3.885, 9.315], [4.015, 6.01, 2.319], [3.532, 1.399, 1.853], [9.258, 0.554, 5.361], [7.773, 10.158, 1.22], [6.146, 6.267, 9.62], [6.985, 5.005, 0.892], [0.64, 10.74, 6.45], [1.857, 7.606, 2.119], [5.901, 6.456, 5.696], [2.165, 2.436, 6.728], [10.795, 3.039, 3.146], [6.265, 5.09, 3.426], [4.878, 9.044, 0.949], [2.691, 4.705, 5.111], [10.345, 6.03, 2.365], [6.797, 10.643, 7.38], [0.195, 0.505, 3.177], [3.914, 10.007, 3.363], [10.867, 3.672, 5.808], [8.465, 4.794, 9.604], [7.449, 2.074, 9.739], [5.427, 9.092, 5.196], [8.225, 6.973, 0.31], [7.609, 8.315, 6.542], [0.646, 1.796, 0.754], [1.688, 5.075, 1.526], [6.155, 2.62, 1.76], [5.104, 1.631, 6.695], [1.345, 0.544, 9.232], [3.741, 9.838, 9.325], [7.627, 8.908, 9.248], [10.322, 10.537, 10.77], [4.081, 3.856, 0.219], [5.86, 0.008, 10.097], [3.876, 1.668, 9.623], [3.492, 7.226, 4.893], [10.16, 3.945, 0.852], [8.952, 1.675, 1.685], [0.2, 6.174, 10.579], [5.323, 1.548, 4.261], [1.95, 8.387, 6.531], [3.31, 6.173, 7.832], [9.832, 8.658, 2.167], [10.063, 2.77, 8.305], [3.529, 10.45, 6.886], [5.328, 7.909, 7.669], [7.193, 4.86, 7.434], [2.474, 1.444, 4.34], [6.82, 7.851, 2.975], [7.707, 2.543, 6.261]], "Si": [[0.134, 5.306, 1.035], [10.36, 2.517, 1.631], [4.929, 1.867, 2.671], [10.06, 10.151, 6.018], [6.058, 7.994, 6.208], [7.867, 9.397, 7.739], [7.507, 5.753, 10.417], [2.68, 6.412, 1.448], [0.815, 0.418, 10.752], [3.667, 3.317, 9.656]]}}, "run_times": ["melt and quench on the learned potential PET-MAD-S 1.6 (with VASP's single points, to correct its pressure), 6 runs (99 to 102 atoms): 6,310 to 11,620 s each on 4 vCPUs (AMD EPYC).", "r²SCAN+rVV10 relaxation in VASP, 6 runs (99 to 102 atoms): 856 to 3,998 s each on 16 vCPUs (AMD EPYC, Intel Xeon).", "r²SCAN response to a field in VASP, 4 runs (99 to 102 atoms): 1,608 to 3,394 s each on 16 vCPUs (AMD EPYC, Intel Xeon).", "r²SCAN+rVV10 force constants in VASP, 4 runs (99 to 102 atoms): 548 to 1,101 s each on 16 vCPUs (AMD EPYC, Intel Xeon).", "r²SCAN+rVV10 elastic constants in VASP, 6 runs (99 to 102 atoms): 895 to 2,614 s each on 16 vCPUs (AMD EPYC, Intel Xeon).", "HSE06 levels in VASP, 4 runs (99 to 102 atoms): 191 to 416 s each on 16 vCPUs (AMD EPYC, Intel Xeon).", "r²SCAN optical spectrum in VASP, 4 runs (99 to 102 atoms): 502 to 800 s each on 16 vCPUs (AMD EPYC, Intel Xeon)."]}